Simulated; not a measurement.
{"formula": "Ra2MnPuO6", "space_group": "Fmmm", "property": "band gap", "method": {"name": "HSE06, without phonons or spin–orbit coupling", "program": "our DFT code", "known_error": "We have no test on such magnets, and in our tests on four magnetic dioxides of actinides HSE06 missed the measured gap by 0.3 eV on average."}, "notes": ["Whether the gap is direct is judged in the zone of the magnetic cell, which is twice as large as the crystal's primitive cell and folds its bands.", "Excitations within a partly filled d shell can absorb light far below this gap.", "Spin–orbit coupling, which is left out, splits a partly filled f shell, and may change this gap markedly.", "The remaining notes are on the crystal's structure and ground state.", "Nearly all the compounds of Ra from which the hull is built are copies of like elements' compounds, so a missing competing phase is likelier than usual.", "A partly filled 5f shell has several states in r²SCAN, and a calculation can end in one that is up to 0.1 eV per atom above the lowest, with another gap and another ranking of the magnetic orders. An order of the 5f electrons can distort a crystal far more here than it really does: in our tests it strained a cubic one by 3.5%.", "r²SCAN puts the filled 5f levels of plutonium too high and the empty ones too low, so the real gap may be much wider than r²SCAN's, as it was by 1.5 to 2 eV in our tests of three dioxides.", "r²SCAN+U can choose the wrong magnetic order, or give one to a crystal that really has none."], "caution": "The crystal's structure or ground state is in some doubt; see the notes after the results.", "structure": {"cell": {"a": 8.325, "b": 8.383, "c": 8.719}, "sites": [["Ra", "8f", 0.25, 0.25, 0.25], ["Mn", "4a", 0, 0, 0], ["Pu", "4b", 0, 0, 0.5], ["O", "8g", 0.2352, 0, 0], ["O", "8h", 0, 0.2304, 0], ["O", "8i", 0, 0, 0.2713]], "relaxed_in": "r²SCAN+U (U = 1.7 eV on Mn)", "starting_structure": "a guess, made by putting other elements into another crystal's structure, with its cell estimated from like compounds, by learned potentials and a fit to DFT's volumes"}, "values": {"band_gap_eV": 2.81, "gap_type": "indirect", "least_direct_gap_eV": 2.89, "band_gap_with_spin_orbit_eV": null, "sizes_of_the_largest_moments_within_atomic_spheres_μB": {"Mn": 3.31, "Pu": 2.81, "O": 0.13}}, "ground_state": {"method": "r²SCAN+U", "program": "our DFT code", "energy_above_hull_meV_per_atom": 17, "band_gap_eV": 0.92, "band_gap_with_spin_orbit_eV": 0.79, "magnetic_order": "antiferromagnetic"}, "repeats": [{"of": "a hybrid functional", "report": ["Where the record gives no value, any figure that this repeat has for it isn't a value either.", "VASP repeated HSE06 on the ground state's structure, at the same band edges, and found a gap of 2.86 eV. It ran on a coarse k-mesh. Its gap is corrected by the change in our DFT code's from that mesh to a finer one, which is −0.05 eV and is included in that figure.", "Moments in HSE06: Mn 3.32 (3.30 before), Pu 2.69 (2.79 before) μB, with a net moment of 0.00 μB per formula unit."], "run_times": {"this_calculation": ["Our DFT code, HSE06 single point with band energies (20 atoms, 2 k-points, bands at 3 k-points, spin-polarised): 1.8 min on 16 vCPUs (Intel Xeon)."]}}], "notes_on_the_results": {"notes": ["HSE06 with spin–orbit coupling isn't set up here for magnets. The change that the coupling makes in r²SCAN+U would leave a gap of 2.69 eV, but what it does to this partly filled shell there needn't hold in HSE06.", "The remaining notes are on the crystal's structure and ground state.", "The crystal's structure is within 0.1 Å of space group I4/mmm.", "The crystal's relaxation began in space group Fm-3m with 10 atoms in the primitive cell, and didn't keep that symmetry.", "The ground state's moments on plutonium are the spins alone, without the orbital moments that spin–orbit coupling brings. The real moments on plutonium, and their order, may be quite different, or they may vanish.", "The pattern of the opposed spins is in doubt, since the order that was lowest in rougher runs seems to lack a change of structure by which the ground state gained.", "Against the structure on which the magnetic orders were first compared, the lowest one's relaxation strains the crystal by up to 3.0% and shifts atoms by up to 0.16 Å."]}, "run_times": {"this_property": ["Our DFT code, HSE06 single point with band energies, 2 runs (20 atoms, 16 k-points, bands at 4 k-points, spin-polarised): 3.0 to 3.7 min each on 32 vCPUs (AMD EPYC).", "Our DFT code, PBEsol+U single point, 2 runs (20 atoms, 8 k-points, spin-polarised): 18 to 25 s each on 4 vCPUs (Intel Xeon).", "Our DFT code, PBEsol+U search for the lowest filling of the orbitals (20 atoms, 8 k-points, spin-polarised, light settings): 81 s on 4 vCPUs (Intel Xeon).", "Together these used 3.7 vCPU-hours."]}}